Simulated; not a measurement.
{"formula": "Y2Ir3PtGe4", "space_group": "P-4m2", "property": "relaxed structure and formation energy", "method": {"name": "r²SCAN", "program": "our DFT code", "known_error": "On alloys and other crystals with few anions or none in our tests, it missed measured formation enthalpies by 0.05 eV per atom and volumes by 1.5% on average. Its competing phases and elements may have used any of our builds. Put on one zero, their energies agreed within 0.13 meV per atom in nine of ten, but about one magnetic run in fifty ended in another state."}, "notes": ["A learned potential took the relaxation's first steps, and DFT finished it. No distortion of lower symmetry was looked for, except any that an order of spins or orbitals brings, so the crystal may be unstable against one.", "The values with spin–orbit coupling rest on a further run, with no atom moved. All the others leave it out. In our tests on six compounds, our DFT code and VASP differed by 0.01 eV per atom on average in the coupling's effect on the formation energy.", "The hull is built from a list of measured and predicted phases of these elements, in the same method. Most of those were relaxed by a learned potential and then loosely by DFT, which in a few left the potential's cell as it was.", "In our tests the cohesive energies of 22 transition metals missed by 0.4 eV per atom on average, and a compound carries its elements' errors in proportion.", "The states at the Fermi level are averaged over about 0.1 eV.", "A label such as Ir1 counts that element's sites, in the structure's order.", "The formation energy is relative to hcp Y (ferromagnetic in r²SCAN, unlike the real metal; the moments lower that metal by about 40 meV per Y atom), fcc Ir, fcc Pt and diamond Ge.", "Our list of phases has no other structure of this formula, so none was compared."], "structure": {"cell": {"a": 4.169, "c": 10.26}, "sites": [["Y", "2g", 0, 0.5, 0.2579], ["Ir", "1a", 0, 0, 0], ["Ir", "2g", 0, 0.5, 0.6291], ["Pt", "1b", 0.5, 0.5, 0], ["Ge", "1c", 0.5, 0.5, 0.5], ["Ge", "1d", 0, 0, 0.5], ["Ge", "2g", 0, 0.5, 0.8619]], "relaxed_in": "r²SCAN", "before_relaxation": {"source": "a calculated one from the Alexandria database", "space_group": "P-4m2", "cell": {"a": 4.202, "c": 10.347}, "sites": [["Y", "2g", 0, 0.5, 0.2578], ["Ir", "1a", 0, 0, 0], ["Ir", "2g", 0, 0.5, 0.629], ["Pt", "1b", 0.5, 0.5, 0], ["Ge", "1c", 0.5, 0.5, 0.5], ["Ge", "1d", 0, 0, 0.5], ["Ge", "2g", 0, 0.5, 0.862]]}}, "values": {"formation_energy_eV_per_atom": -0.846, "energy_above_hull_meV_per_atom": 34, "cohesive_energy_eV_per_atom": 5.93, "band_gap_eV": 0.0, "states_at_fermi_level_per_eV_per_atom": 0.34, "unenhanced_sommerfeld_coefficient_mJ_per_K2_per_mol_of_atoms": 0.8, "density_g_per_cm3": 11.55, "volume_Å3_per_atom": 17.84, "magnetic_order": "none", "formation_energy_with_spin_orbit_eV_per_atom": -0.831, "band_gap_with_spin_orbit_eV": 0.0, "states_at_fermi_level_with_spin_orbit_per_eV_per_atom": 0.36, "dimensions_of_bonding": 3, "is_polar": false, "nearest_neighbours_Å": {"Ir–Ge": 2.39, "Pt–Ge": 2.52, "Y–Ir": 3.17}, "neighbours": {"Y": "6 Ir (4 at 3.17 and 2 at 3.37 Å), 8 Ge (4 at 3.19 and 4 at 3.24 Å) and 2 Pt at 3.37 Å", "Ir1": "4 Ge at 2.52 Å, 4 Pt at 2.95 Å and 4 Y at 3.37 Å", "Ir2": "5 Ge (1 at 2.39 and 4 at 2.47 Å) and 4 Y at 3.17 Å", "Pt": "4 Ge at 2.52 Å, 4 Ir at 2.95 Å and 4 Y at 3.37 Å", "Ge1 and Ge2": "4 Ir at 2.47 Å, 4 Ge at 2.95 Å and 4 Y at 3.24 Å [distorted cuboctahedron]", "Ge3": "3 Ir (1 at 2.39 and 2 at 2.52 Å), 2 Pt at 2.52 Å and 4 Y at 3.19 Å"}, "shortest_distances_of_other_pairs_Å": {"Ir–Ir": 3.96}, "lowest_mixture_of_other_formulas": [{"formula": "YIrPtGe2", "space_group": "P4/nmm", "share_of_atoms": 0.5, "formation_energy_eV_per_atom": -0.918, "structure_is_from": "OQMD"}, {"formula": "Y4Ir7Ge6", "space_group": "Im-3m", "share_of_atoms": 0.364, "formation_energy_eV_per_atom": -0.942, "structure_is_by_analogy": true}, {"formula": "Y2Ir3Ge5", "space_group": "Ibam", "share_of_atoms": 0.071, "formation_energy_eV_per_atom": -0.78, "structure_is_from": "the Materials Project"}, {"formula": "Ir4Ge5", "space_group": "P-4c2", "share_of_atoms": 0.064, "formation_energy_eV_per_atom": -0.355, "structure_is_from": "the Materials Project"}], "energy_above_that_mixture_meV_per_atom": 34}, "notes_on_the_results": {"notes": ["No lower state came from starting with parallel spins."]}, "run_times": {"relaxation_and_ground_state": ["The learned potential PET-MAD, first guess at the structure, which DFT may not use (10 atoms): 15 s on 4 vCPUs (AMD EPYC).", "Our DFT code, r²SCAN single point, 5 runs (10 atoms): from 11 s (196 k-points, light settings) to 26 s (486 k-points) on 4 vCPUs (AMD EPYC), summing to 97 s.", "Our DFT code, r²SCAN relaxation, 2 runs (10 atoms): 13 s (256 k-points, 5 steps) and 14 s (486 k-points, 4 steps) on 16 vCPUs (AMD EPYC).", "Our DFT code, r²SCAN single point with band energies (10 atoms, 256 k-points, bands at 126 k-points): 15 s on 16 vCPUs (AMD EPYC).", "Our DFT code, r²SCAN single point with density of states (10 atoms, 147 k-points, 1,176-point k-mesh for the density of states): 39 s on 4 vCPUs (AMD EPYC).", "Our DFT code, r²SCAN+SOC single point with density of states (10 atoms, 147 k-points, 1,176-point k-mesh for the density of states): 37 s on 16 vCPUs (AMD EPYC).", "Together these used 31 vCPU-minutes."]}}